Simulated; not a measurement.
{"defect": "interstitial N", "place": "0.1 Å into the amorphous Si₃N₄ from interface 1, Si₃N₄ under SiO₂", "stack": "SiO₂ on Si₃N₄", "series": ["interstitial N in a stack of SiO₂ on Si₃N₄, by its depth at interface 1, Si₃N₄ under SiO₂"], "model": "The clean cell has 264 atoms and is 11.3 × 11.3 Å in the plane. It repeats 14 Å of amorphous Si₃N₄ and 12 Å of amorphous SiO₂, with no vacuum. The two glasses are one small, fully bonded network, of about 2.8 g/cm³ in the nitride and 2.3 in the oxide. 7% of the nitride's atoms are H, which its band edges and permittivity leave out. The cell is one of 48 networks that were annealed by switching bonds under a model of springs, with 11 H atoms on chosen sorts of site. The learned potential PET-MAD relaxed the lowest, and r²SCAN chose among eight for a low energy, a clean gap and a usual density. The cell was aged until 47 anneals and pushes with PET-MAD proposed nothing that r²SCAN put 0.01 eV lower. r²SCAN then relaxed its atoms and its period. A real interface has many local structures, and this is only one.", "method": "Plane-wave PAW DFT in our DFT code, with waves that fade out about a cutoff of 510 eV and end at 561, the one k-point (¼, ¼, ¼) and 0.01 eV of Gaussian smearing. The meta-GGA r²SCAN and the screened hybrid HSE06 each relaxed all the atoms, at a fixed lattice. The learned potential PET-MAD, which knows no charge, relaxed 116 starts near this site and proposed 32 forms. Rough neutral single points, and then the relaxed states' orbitals, suggested which charges could be stable with the Fermi level between about -1.6 and 5.1 eV on HSE06's scale below. No charge past ±4 was tried, nor past ±2 in a cell that differs from the clean one only by an O atom or an added H. r²SCAN relaxed the likeliest forms, and some that were built by rule, with the charge +3, +2, +1, 0, −1, −2 or −3. In each charge that it held, it also relaxed any new form among the lowest two that another learned potential found from those forms and 32 or more distortions. That search had two rounds, whose starts and forms are counted together, repeats included. The second had more and other distortions, and handed up to twice as many forms to r²SCAN. HSE06 relaxed the lowest of them and further starts, with the charge +3, +2, +1, 0, −1, −2 or −3. Each charge's lowest state was then solved again, in every functional, with a free spin and a search for lower electronic states. A charge counts only if it stays at the defect. Its periodic images are removed by this study's own solution of Komsa and Pasquarello's model, with a Gaussian charge and a fitted dipole between layers of calculated permittivity, lined up at the far atoms. As a check, HSE06 relaxed each state again in a cell of twice the area, without that search. A layer's band edges are calculated apart, in the same functional on a k-mesh, and lined up by the potential at its inner atoms. They are the bulk material's, and lack a thin layer's confinement, though a monolayer's are those of the lone sheet. A crystal's have r²SCAN's shift from spin–orbit coupling, which nothing else has, and a glass's lie in the tails of its bands. No energy has vibrations or temperature.", "known_errors": "Against 10 measured levels of dangling bonds at Si and SiC under SiO₂, HSE06 was 0.58 eV off on average (28% of the gap). That failed our check, as it did no better between like cases than predicting no change. On Si its +1/0 levels were on average 0.31 eV too low (28%), and its 0/−1 levels 0.13 eV too high (12%). On SiC those of a C adatom over a second-layer C, which may not be the measured centre, were 2.01 eV too high (62%). Against 46 measured levels of main-group defects in bulk crystals, placed in the middle of such stacks' channels, HSE06 gave a value for 43, and was 0.13 eV off on average (7% of the gap). That missed our marks, but beat predicting no change between like cases. Against 24 measured levels of transition metals placed likewise, HSE06 was 0.18 eV off on average (13% of the gap). That passed our check. Against 9 measured levels in insulators, which are less surely assigned, HSE06 gave a value for 7, and was 0.54 eV off on average (8% of the insulator's calculated gap), mostly too low. That missed our marks, but beat predicting no change between like cases. Against 36 measured valence offsets at insulators, HSE06 was 0.73 eV off on average (36% of their size), mostly too low. That missed our marks, but beat predicting no change between like cases. HSE06's isotropic hyperfine couplings were a median of 22% from 9 measured ones. That missed our marks, but beat predicting no change between like cases. This stack's HSE06 barrier for holes from amorphous Si₃N₄ into amorphous SiO₂, as a mean over its interfaces, is 0.28 eV (11%) under one laboratory's measurement. At the nitride's K centre (a dangling bond on Si with three N behind it), HSE06 had the neutral's spin on that Si, as measured, at 6 of 6 sites, and the measured negative U at 2 of 6 sites (with no value at 1). The mean of its two levels was 1.22 eV too low (27% of the gap). This is no independent check. A 4×4 k-mesh moved r²SCAN's formation energies of seven defects by up to 0.03 eV (about 1%) in a stack on Si that is 12 Å wide, and a Si vacancy's by 0.18 eV (about 5%) in one of 11 Å. The search for forms had one round unless the method says two, and it can miss a lower one, above all in a glass. After one round, a harder search put some charge over 0.1 eV lower in r²SCAN in 18 of 70 random defects, by 0.55 eV on average (19% of those formation energies) and up to 1.3. After two, a third round did so in 8 of 50 others, by 0.47 eV on average (23% of those formation energies) and up to 1.0. A state with fewer than two unpaired electrons had our DFT code's light search for lower electronic states, and its standard one lowered none of 180 such states. In 139 defects, VASP's r²SCAN levels on the same structures differed by 0.02 eV on average (0.8% of the first layer's HSE06 gap).", "notes": ["In HSE06 these atoms have left their sites in the clean stack, by up to 2.5 Å: in charge −2 and −3, O194 and O262. The energies and levels of such a charge include that rearrangement.", "In HSE06's charge +3 and +2 the defect's rebonding has left Si188 short of a bond, about 6 Å away and 2.2 Å into the amorphous Si₃N₄ from interface 1, Si₃N₄ under SiO₂. A carrier on such an atom counts as staying at the defect, but the place given and the model of the images don't follow it there. ", "In HSE06's charge +1, 0 and −1 the added atom has displaced one of the stack's own, which leaves N34 as the interstitial. ", "In HSE06's charge −2 and −3 the added atom has pushed one of the stack's own over 2 Å away. The place given is the added atom's, and the trap may lie several Å from it.", "A cell of twice the area moves HSE06's energy of charge +3 by +0.17 eV, +2 by +0.23 eV and −3 by +0.29 eV, so the values aren't converged to better than that.", "The defect may have further levels in its own layer's wider gap, since a charge whose orbital lies in the bands of amorphous Si₃N₄ can't be kept on it here.", "In charge +3 it lies 2.2 Å into the amorphous SiO₂ from interface 1, Si₃N₄ under SiO₂.", "In charge +2 it lies 2.0 Å into the amorphous SiO₂ from interface 1, Si₃N₄ under SiO₂.", "In charge −2 it lies 1.3 Å into the amorphous SiO₂ from interface 1, Si₃N₄ under SiO₂.", "In charge −3 it lies 1.3 Å into the amorphous SiO₂ from interface 1, Si₃N₄ under SiO₂.", "At a level outside the gap of amorphous Si₃N₄, one of the two charges would in time give its carrier to those bands. It stays at the defect here, since this thin cell's gap is wider or its own atoms hold it."], "conventions": "Edges, levels and orbitals count from each functional's own valence edge of amorphous Si₃N₄, where that layer comes nearest to the defect. A formation energy has the Fermi level there, and exchanges atoms with N₂ molecules. Atoms keep their numbers in the clean stack. The near atoms' places count from the defect's centre, with z across the layers. Each is at its periodic image nearest that, so a bond may cross the cell's edge. An IAO charge is an atom's charge in our DFT code's intrinsic atomic orbitals. A distortion includes any shift of whole layers against each other, which so small a cell can exaggerate.", "band_edges_eV": {"HSE06": {"amorphous Si₃N₄": {"valence": 0.0, "conduction": 4.44}, "amorphous SiO₂": {"valence": -2.41, "conduction": 5.06}}, "HISS": {"amorphous Si₃N₄": {"valence": 0.0, "conduction": 5.27}, "amorphous SiO₂": {"valence": -2.63, "conduction": 5.91}}, "TASK": {"amorphous Si₃N₄": {"valence": 0.0, "conduction": 4.51}, "amorphous SiO₂": {"valence": -2.34, "conduction": 6.15}}, "r²SCAN": {"amorphous Si₃N₄": {"valence": 0.0, "conduction": 3.55}, "amorphous SiO₂": {"valence": -2.18, "conduction": 4.18}}}, "lowest held charges as the Fermi level rises through the gap of amorphous Si₃N₄": {"HSE06": ["+2", "+1", "0", "−1", "−3"], "HISS": ["+2", "+1", "0", "−1", "−3"], "TASK": ["+1", "0", "−1", "−3"], "r²SCAN": ["+1", "0", "−1", "−3"]}, "charge_transition_levels": [{"charges": "+3/+2", "eV": {"HSE06": -0.95, "HISS": -0.65, "TASK": -1.27}, "against amorphous Si₃N₄": {"under the valence edge": ["HSE06", "HISS", "TASK"]}, "in_HSE06": {"both_charges_can_be_the_lowest": true, "mass_weighted_distortion_angstrom_root_u": 4.1, "note": "The two charges differ in their bonds, so the distortion and any relaxation energy include that rebonding, which may have a barrier.", "from the edges of amorphous Si₃N₄, eV": {"over_valence": -0.95, "under_conduction": 5.39}, "from the edges of amorphous SiO₂, eV": {"over_valence": 1.47, "under_conduction": 6.01}, "at the fixed atoms of charge +3": {"vertical_level_eV": 2.07, "relaxation_energy_eV": 3.02}, "eV in a cell of twice the area": -0.89}}, {"charges": "+2/+1", "eV": {"HSE06": 0.29, "HISS": 0.76, "TASK": -0.21, "r²SCAN": -0.22}, "against amorphous Si₃N₄": {"in the gap": ["HSE06", "HISS"], "under the valence edge": ["TASK", "r²SCAN"]}, "in_HSE06": {"both_charges_can_be_the_lowest": true, "mass_weighted_distortion_angstrom_root_u": 21.2, "note": "The two charges differ in their bonds, so the distortion and any relaxation energy include that rebonding, which may have a barrier.", "from the edges of amorphous Si₃N₄, eV": {"over_valence": 0.29, "under_conduction": 4.15}, "from the edges of amorphous SiO₂, eV": {"over_valence": 2.7, "under_conduction": 4.77}, "at the fixed atoms of charge +2": {"vertical_level_eV": 2.25, "relaxation_energy_eV": 1.96}, "eV in a cell of twice the area": 0.04}}, {"charges": "+1/0", "eV": {"HSE06": 0.65, "HISS": 1.01, "TASK": 0.15, "r²SCAN": 0.05}, "against amorphous Si₃N₄": {"in the gap": ["HSE06", "HISS", "TASK", "r²SCAN"]}, "in_HSE06": {"both_charges_can_be_the_lowest": true, "mass_weighted_distortion_angstrom_root_u": 2.0, "note": "The two charges differ in their bonds, so the distortion and any relaxation energy include that rebonding, which may have a barrier.", "from the edges of amorphous Si₃N₄, eV": {"over_valence": 0.65, "under_conduction": 3.79}, "from the edges of amorphous SiO₂, eV": {"over_valence": 3.06, "under_conduction": 4.41}, "at the fixed atoms of charge +1": {"vertical_level_eV": 2.04, "relaxation_energy_eV": 1.39}, "at the fixed atoms of charge 0": {"vertical_level_eV": -0.25}, "eV in a cell of twice the area": 0.66}}, {"charges": "0/−1", "eV": {"HSE06": 1.49, "HISS": 2.06, "TASK": 0.98, "r²SCAN": 0.84}, "against amorphous Si₃N₄": {"in the gap": ["HSE06", "HISS", "TASK", "r²SCAN"]}, "in_HSE06": {"both_charges_can_be_the_lowest": true, "mass_weighted_distortion_angstrom_root_u": 10.7, "note": "The two charges differ in their bonds, so the distortion and any relaxation energy include that rebonding, which may have a barrier.", "from the edges of amorphous Si₃N₄, eV": {"over_valence": 1.49, "under_conduction": 2.95}, "from the edges of amorphous SiO₂, eV": {"over_valence": 3.9, "under_conduction": 3.57}, "at the fixed atoms of charge 0": {"vertical_level_eV": 3.74, "relaxation_energy_eV": 2.25}, "at the fixed atoms of charge −1": {"vertical_level_eV": -0.01, "relaxation_energy_eV": 1.5}, "eV in a cell of twice the area": 1.53}}, {"charges": "−1/−2", "eV": {"HSE06": 3.68, "HISS": 4.32, "TASK": 3.12, "r²SCAN": 2.71}, "against amorphous Si₃N₄": {"in the gap": ["HSE06", "HISS", "TASK", "r²SCAN"]}, "in_HSE06": {"both_charges_can_be_the_lowest": false, "mass_weighted_distortion_angstrom_root_u": 29.5, "note": "The two charges differ in their bonds, so the distortion and any relaxation energy include that rebonding, which may have a barrier.", "from the edges of amorphous Si₃N₄, eV": {"over_valence": 3.68, "under_conduction": 0.76}, "from the edges of amorphous SiO₂, eV": {"over_valence": 6.1, "under_conduction": 1.37}, "at the fixed atoms of charge −2": {"vertical_level_eV": -0.06, "relaxation_energy_eV": 3.75}, "eV in a cell of twice the area": 3.79}}, {"charges": "−1/−3", "eV": {"HSE06": 2.75, "HISS": 3.33, "TASK": 2.14, "r²SCAN": 1.97}, "against amorphous Si₃N₄": {"in the gap": ["HSE06", "HISS", "TASK", "r²SCAN"]}, "in_HSE06": {"both_charges_can_be_the_lowest": true, "mass_weighted_distortion_angstrom_root_u": 29.4, "note": "The two charges differ in their bonds, so the distortion and any relaxation energy include that rebonding, which may have a barrier.", "from the edges of amorphous Si₃N₄, eV": {"over_valence": 2.75, "under_conduction": 1.69}, "from the edges of amorphous SiO₂, eV": {"over_valence": 5.17, "under_conduction": 2.31}, "eV in a cell of twice the area": 2.88}}, {"charges": "−2/−3", "eV": {"HSE06": 1.82, "HISS": 2.34, "TASK": 1.15, "r²SCAN": 1.24}, "against amorphous Si₃N₄": {"in the gap": ["HSE06", "HISS", "TASK", "r²SCAN"]}, "in_HSE06": {"both_charges_can_be_the_lowest": false, "mass_weighted_distortion_angstrom_root_u": 3.6, "note": "The two charges differ in their bonds, so the distortion and any relaxation energy include that rebonding, which may have a barrier.", "from the edges of amorphous Si₃N₄, eV": {"over_valence": 1.82, "under_conduction": 2.62}, "from the edges of amorphous SiO₂, eV": {"over_valence": 4.23, "under_conduction": 3.24}, "at the fixed atoms of charge −2": {"vertical_level_eV": 3.27, "relaxation_energy_eV": 1.45}, "at the fixed atoms of charge −3": {"vertical_level_eV": 0.58, "relaxation_energy_eV": 1.24}, "eV in a cell of twice the area": 1.98}}], "U = E(q+1) + E(q−1) − 2E(q), in eV, by q": {"+2": {"HSE06": 1.24, "HISS": 1.41, "TASK": 1.07}, "+1": {"HSE06": 0.36, "HISS": 0.25, "TASK": 0.36, "r²SCAN": 0.26}, "0": {"HSE06": 0.84, "HISS": 1.05, "TASK": 0.83, "r²SCAN": 0.79}, "−1": {"HSE06": 2.19, "HISS": 2.26, "TASK": 2.14, "r²SCAN": 1.87}, "−2": {"HSE06": -1.86, "HISS": -1.99, "TASK": -1.97, "r²SCAN": -1.48}}, "charge_states": [{"charge": "+3", "formation_energy_eV": {"HSE06": 2.83, "HISS": 1.62}, "in_HSE06": {"net_spin_moment_mu_B": 0, "atoms": [{"atom": "N265", "bonds_angstrom": {"N34": 1.088}, "iao_charge": 0.22}, {"atom": "N23", "bonds_angstrom": {"Si108": 1.769, "Si127": 1.813, "Si173": 1.859}, "bond_angles_degrees": [112.8, 112.9, 125.5], "iao_charge": -1.08, "iao_charge_in_the_clean_stack": -1.07}, {"atom": "Si188", "bonds_angstrom": {"N62": 1.63, "N61": 1.676, "N73": 1.69}, "bond_angles_degrees": [112.4, 113.8, 133.8], "iao_charge": 1.55, "iao_charge_in_the_clean_stack": 1.48}, {"atom": "N34", "bonds_angstrom": {"N265": 1.088, "Si114": 1.985}, "bond_angles_degrees": [167.7], "iao_charge": 0.01, "iao_charge_in_the_clean_stack": -1.17}, {"atom": "Si108", "bonds_angstrom": {"O255": 1.649, "N67": 1.74, "N23": 1.769, "N32": 1.777}, "bond_angles_degrees": [101.5, 102.8, 105.7, 108.2, 111.5, 126.9], "iao_charge": 1.54, "iao_charge_in_the_clean_stack": 1.57}, {"atom": "Si146", "bonds_angstrom": {"O211": 1.577, "O254": 1.581, "N45": 1.677}, "bond_angles_degrees": [112.2, 114.5, 131.1], "iao_charge": 1.74, "iao_charge_in_the_clean_stack": 1.69}], "new_bonds_angstrom": {"N23–Si108": 1.77, "N34–N265": 1.09}, "broken_bonds_angstrom": {"N23–Si188": 3.54, "N34–Si108": 3.69, "N34–Si146": 2.83}, "largest_move_of_a_host_atom_angstrom": {"within 5 Å": 1.38, "beyond": 1.08}, "localised_orbitals": [{"eV": 0.99, "spin": "both", "filling": 0.0, "share_on_the_near_atoms": 0.96, "largest_shares": {"N265": 0.45, "N34": 0.37}}, {"eV": 1.21, "spin": "both", "filling": 0.0, "share_on_the_near_atoms": 0.96, "largest_shares": {"N265": 0.46, "N34": 0.39}}, {"eV": 1.69, "spin": "both", "filling": 0.0, "share_on_the_near_atoms": 0.7, "largest_shares": {"Si146": 0.49, "N45": 0.12, "O211": 0.1}}], "included_correction_for_periodic_images_eV": 1.34, "near_atoms_angstrom": {"N34": [-0.77, 0.14, 0.67], "N265": [-0.99, 1.15, 0.99], "Si114": [-0.67, -1.82, 0.35], "Si146": [1.93, 0.97, 0.9], "N45": [2.43, -0.01, -0.37], "N69": [-0.28, -2.15, -1.24], "O227": [0.41, -2.01, 1.5], "N32": [0.76, 1.67, -2.01], "O255": [-1.83, 1.4, -1.51], "O254": [1.44, 2.4, 0.46], "O211": [1.51, 0.61, 2.38], "Si125": [2.11, 0.54, -2.04], "O212": [-2.16, -2.0, 0.78], "Si108": [-0.8, 1.39, -2.8], "Si148": [1.24, 3.02, -1.07], "N67": [-0.62, -0.22, -3.45], "O220": [-3.65, -0.09, -0.31], "N23": [-1.53, 2.35, -4.09], "N61": [-4.13, 1.22, -2.77], "Si173": [-2.04, 1.32, -5.55], "Si127": [-1.04, 4.03, -4.55], "Si188": [-5.0, 2.5, -3.4], "N73": [5.44, 3.35, -2.22], "N62": [-5.18, 3.11, -4.91]}}, "change of HSE06's formation energy in a cell of twice the area, eV": 0.17}, {"charge": "+2", "formation_energy_eV": {"HSE06": 1.89, "HISS": 0.97, "r²SCAN": 2.92}, "in_HSE06": {"net_spin_moment_mu_B": 1, "atoms": [{"atom": "N265", "bonds_angstrom": {"N34": 1.177}, "iao_charge": 0.07}, {"atom": "N23", "bonds_angstrom": {"Si108": 1.777, "Si127": 1.809, "Si173": 1.845}, "bond_angles_degrees": [112.6, 113.4, 125.6], "iao_charge": -1.09, "iao_charge_in_the_clean_stack": -1.07}, {"atom": "Si188", "bonds_angstrom": {"N62": 1.635, "N61": 1.668, "N73": 1.689}, "bond_angles_degrees": [113.4, 113.8, 132.8], "iao_charge": 1.55, "iao_charge_in_the_clean_stack": 1.48}, {"atom": "N34", "bonds_angstrom": {"N265": 1.177, "Si114": 1.869, "Si146": 1.895}, "bond_angles_degrees": [116.6, 117.8, 124.7], "iao_charge": -0.32, "iao_charge_in_the_clean_stack": -1.17}, {"atom": "Si108", "bonds_angstrom": {"O255": 1.643, "N67": 1.74, "N32": 1.763, "N23": 1.777}, "bond_angles_degrees": [102.9, 103.3, 105.3, 107.2, 110.9, 126.9], "iao_charge": 1.54, "iao_charge_in_the_clean_stack": 1.57}], "new_bonds_angstrom": {"N23–Si108": 1.78, "N34–N265": 1.18}, "broken_bonds_angstrom": {"N23–Si188": 3.57, "N34–Si108": 3.59}, "largest_move_of_a_host_atom_angstrom": {"within 5 Å": 1.38, "beyond": 1.09}, "hirshfeld_spins": {"N265": 0.67, "N34": 0.12}, "hyperfine_couplings_MHz": [{"atom": "Si114", "isotope": "Si-29", "isotropic": -120.2, "principal_values": [-142.4, -109.2, -109.0]}, {"atom": "Si146", "isotope": "Si-29", "isotropic": -111.7, "principal_values": [-132.8, -101.2, -101.0]}, {"atom": "N265", "isotope": "N-14", "isotropic": 19.9, "principal_values": [-25.5, -17.2, 102.3]}, {"atom": "N34", "isotope": "N-14", "isotropic": -14.4, "principal_values": [-25.7, -15.2, -2.2]}], "localised_orbitals": [{"eV": -2.28, "spin": "up", "filling": 1.0, "share_on_the_near_atoms": 0.51, "largest_shares": {"N265": 0.27, "N34": 0.12, "N45": 0.05}}, {"eV": 1.38, "spin": "down", "filling": 0.0, "share_on_the_near_atoms": 0.94, "largest_shares": {"N265": 0.6, "N34": 0.13}}, {"eV": 1.74, "spin": "up", "filling": 0.0, "share_on_the_near_atoms": 0.95, "largest_shares": {"N265": 0.48, "N34": 0.35}}, {"eV": 2.15, "spin": "down", "filling": 0.0, "share_on_the_near_atoms": 0.94, "largest_shares": {"N265": 0.52, "N34": 0.31}}], "included_correction_for_periodic_images_eV": 0.52, "near_atoms_angstrom": {"N34": [-0.27, 0.21, 0.55], "N265": [-1.12, 1.01, 0.74], "Si114": [-0.57, -1.61, 0.31], "Si146": [1.51, 0.79, 0.83], "N45": [2.36, -0.07, -0.4], "N69": [-0.25, -2.16, -1.27], "O227": [0.5, -2.03, 1.44], "N32": [0.77, 1.64, -2.03], "O254": [1.38, 2.35, 0.46], "O255": [-1.85, 1.37, -1.55], "O212": [-2.07, -1.78, 0.73], "O211": [1.49, 0.59, 2.41], "Si125": [2.11, 0.5, -2.03], "Si108": [-0.79, 1.37, -2.81], "Si148": [1.23, 2.98, -1.04], "N67": [-0.61, -0.23, -3.47], "O220": [-3.79, -0.06, -0.35], "N23": [-1.52, 2.34, -4.11], "N61": [-4.13, 1.23, -2.78], "Si173": [-2.04, 1.32, -5.55], "Si127": [-1.04, 4.03, -4.56], "Si188": [-5.01, 2.51, -3.39], "N73": [5.43, 3.36, -2.21], "N62": [-5.2, 3.12, -4.9]}}, "change of HSE06's formation energy in a cell of twice the area, eV": 0.23, "higher_forms_without_the_electronic_search": {"r²SCAN": [{"eV_higher": 0.37, "net_spin_moment_mu_B": 1, "new_bonds_angstrom": {"N23–Si108": 1.79, "N34–N265": 1.15, "Si146–N265": 1.85}, "broken_bonds_angstrom": {"N23–Si188": 3.53, "N34–Si108": 3.58, "N34–Si146": 2.78}}, {"eV_higher": 0.52, "net_spin_moment_mu_B": 1, "new_bonds_angstrom": {"N34–N69": 1.4, "N34–N265": 1.39, "Si114–O199": 1.74, "Si114–N265": 1.73, "Si146–N265": 1.8}, "broken_bonds_angstrom": {"N34–Si114": 2.56, "N34–Si146": 2.71, "N69–Si114": 2.8}}, {"eV_higher": 0.77, "net_spin_moment_mu_B": 1, "new_bonds_angstrom": {"N23–Si108": 1.79, "N34–N265": 1.15, "Si114–O199": 1.97, "Si114–N265": 1.88}, "broken_bonds_angstrom": {"N23–Si188": 3.51, "N34–Si108": 3.55, "N34–Si114": 2.78}}, {"eV_higher": 1.14, "net_spin_moment_mu_B": 1, "new_bonds_angstrom": {"N23–Si108": 1.78, "N34–N265": 1.09}, "broken_bonds_angstrom": {"N23–Si188": 3.55, "N34–Si108": 3.61, "N34–Si146": 3.12}}]}}, {"charge": "+1", "formation_energy_eV": {"HSE06": 2.18, "HISS": 1.73, "r²SCAN": 2.7}, "in_HSE06": {"net_spin_moment_mu_B": 0, "atoms": [{"atom": "N265", "bonds_angstrom": {"Si114": 1.694, "Si146": 1.751, "Si108": 1.775}, "bond_angles_degrees": [109.7, 112.2, 132.4], "iao_charge": -1.15}, {"atom": "N34", "bonds_angstrom": {"N69": 1.22, "Si120": 1.717}, "bond_angles_degrees": [157.4], "iao_charge": -0.35, "iao_charge_in_the_clean_stack": -1.17}, {"atom": "Si108", "bonds_angstrom": {"O255": 1.613, "N32": 1.711, "N265": 1.775, "N67": 1.791}, "bond_angles_degrees": [100.6, 102.0, 106.0, 108.3, 116.4, 124.0], "iao_charge": 1.58, "iao_charge_in_the_clean_stack": 1.57}, {"atom": "Si114", "bonds_angstrom": {"O212": 1.593, "O227": 1.618, "N265": 1.694, "N69": 1.789}, "bond_angles_degrees": [99.5, 99.5, 102.5, 116.2, 116.6, 117.4], "iao_charge": 1.7, "iao_charge_in_the_clean_stack": 1.66}, {"atom": "Si146", "bonds_angstrom": {"O211": 1.626, "O254": 1.641, "N265": 1.751, "N45": 1.786}, "bond_angles_degrees": [100.4, 104.2, 104.5, 110.9, 113.5, 123.4], "iao_charge": 1.69, "iao_charge_in_the_clean_stack": 1.69}, {"atom": "N69", "bonds_angstrom": {"N34": 1.22, "Si114": 1.789, "Si176": 1.814}, "bond_angles_degrees": [102.6, 125.8, 131.3], "iao_charge": -0.38, "iao_charge_in_the_clean_stack": -1.14}, {"atom": "Si120", "bonds_angstrom": {"N68": 1.683, "N72": 1.691, "N67": 1.708, "N34": 1.717}, "bond_angles_degrees": [93.4, 106.3, 108.7, 112.8, 114.9, 118.0], "iao_charge": 1.5, "iao_charge_in_the_clean_stack": 1.47}], "new_bonds_angstrom": {"N34–N69": 1.22, "N34–Si120": 1.72, "Si108–N265": 1.77, "Si114–N265": 1.69, "Si146–N265": 1.75}, "broken_bonds_angstrom": {"N34–Si108": 2.93, "N34–Si114": 2.38, "N34–Si146": 4.32, "N69–Si120": 2.88}, "largest_move_of_a_host_atom_angstrom": {"within 5 Å": 2.78, "beyond": 0.32}, "localised_orbitals": [{"eV": 1.29, "spin": "both", "filling": 0.0, "share_on_the_near_atoms": 0.86, "largest_shares": {"N34": 0.43, "N69": 0.32}}], "included_correction_for_periodic_images_eV": 0.17, "near_atoms_angstrom": {"N265": [0.0, -0.01, 0.0], "Si114": [-0.32, -1.51, 0.71], "Si146": [1.44, 0.74, 0.66], "Si108": [-0.33, 0.65, -1.61], "N69": [0.02, -2.57, -0.7], "O211": [1.31, 0.52, 2.27], "N32": [1.13, 1.5, -1.91], "O255": [-1.66, 1.55, -1.46], "N45": [2.7, -0.05, -0.33], "O212": [-1.84, -1.84, 1.03], "N34": [-0.83, -2.23, -1.5], "O227": [0.8, -2.07, 1.74], "O254": [1.48, 2.37, 0.47], "N67": [-0.49, -0.34, -3.09], "Si125": [2.5, 0.43, -1.99], "O220": [-3.34, -0.1, -0.35], "Si148": [1.55, 2.94, -1.06], "Si120": [-1.48, -1.73, -3.01], "Si176": [1.42, -3.72, -0.85], "N72": [-3.12, -1.41, -2.74], "N68": [-1.23, -2.95, -4.14]}}, "change of HSE06's formation energy in a cell of twice the area, eV": -0.02, "higher_forms_without_the_electronic_search": {"HSE06": [{"eV_higher": 0.15, "net_spin_moment_mu_B": 0, "new_bonds_angstrom": {"N23–Si108": 1.78, "N34–N265": 1.09, "Si114–Si146": 2.34}, "broken_bonds_angstrom": {"N23–Si188": 3.58, "N34–Si108": 4.34, "N34–Si114": 4.2, "N34–Si146": 3.19}}], "r²SCAN": [{"eV_higher": 0.16, "net_spin_moment_mu_B": 0, "new_bonds_angstrom": {"N23–Si108": 1.79, "N34–N265": 1.09, "Si114–Si146": 2.34}, "broken_bonds_angstrom": {"N23–Si188": 3.56, "N34–Si108": 4.32, "N34–Si114": 4.19, "N34–Si146": 3.19}}, {"eV_higher": 0.84, "net_spin_moment_mu_B": 0, "new_bonds_angstrom": {"N23–Si108": 1.79, "N34–N265": 1.26}, "broken_bonds_angstrom": {"N23–Si188": 3.57, "N34–Si108": 3.53}}, {"eV_higher": 0.99, "net_spin_moment_mu_B": 0, "new_bonds_angstrom": {"N34–N67": 1.25, "Si108–N265": 1.71, "Si114–N265": 1.73, "Si146–N265": 1.77}, "broken_bonds_angstrom": {"N34–Si114": 3.15, "N34–Si146": 4.05, "N67–Si108": 2.77}}, {"eV_higher": 1.07, "net_spin_moment_mu_B": 2, "new_bonds_angstrom": {"N34–N265": 1.28, "Si146–N265": 1.8}, "broken_bonds_angstrom": {"N34–Si146": 2.66}}, {"eV_higher": 1.25, "net_spin_moment_mu_B": 0, "new_bonds_angstrom": {"N34–N265": 1.25, "Si146–N265": 1.78}, "broken_bonds_angstrom": {"N34–Si146": 2.73}}]}}, {"charge": "0", "formation_energy_eV": {"HSE06": 2.83, "HISS": 2.74, "r²SCAN": 2.75}, "in_HSE06": {"net_spin_moment_mu_B": 1, "atoms": [{"atom": "N265", "bonds_angstrom": {"Si114": 1.714, "Si146": 1.735, "Si108": 1.764}, "bond_angles_degrees": [110.0, 113.0, 129.6], "iao_charge": -1.15}, {"atom": "N34", "bonds_angstrom": {"N69": 1.318, "Si120": 1.679}, "bond_angles_degrees": [138.5], "iao_charge": -0.58, "iao_charge_in_the_clean_stack": -1.17}, {"atom": "N69", "bonds_angstrom": {"N34": 1.318, "Si114": 1.711, "Si176": 1.724}, "bond_angles_degrees": [93.6, 127.2, 138.9], "iao_charge": -0.64, "iao_charge_in_the_clean_stack": -1.14}, {"atom": "Si108", "bonds_angstrom": {"O255": 1.621, "N32": 1.721, "N265": 1.764, "N67": 1.788}, "bond_angles_degrees": [101.0, 101.5, 105.8, 107.4, 115.1, 126.3], "iao_charge": 1.57, "iao_charge_in_the_clean_stack": 1.57}, {"atom": "Si146", "bonds_angstrom": {"O211": 1.631, "O254": 1.648, "N265": 1.735, "N45": 1.787}, "bond_angles_degrees": [101.4, 103.1, 105.9, 110.3, 113.6, 122.8], "iao_charge": 1.68, "iao_charge_in_the_clean_stack": 1.69}, {"atom": "Si120", "bonds_angstrom": {"N34": 1.679, "N68": 1.708, "N72": 1.713, "N67": 1.718}, "bond_angles_degrees": [101.2, 103.5, 108.7, 113.2, 113.9, 115.4], "iao_charge": 1.47, "iao_charge_in_the_clean_stack": 1.47}], "new_bonds_angstrom": {"N34–N69": 1.32, "N34–Si120": 1.68, "Si108–N265": 1.76, "Si114–N265": 1.71, "Si146–N265": 1.73}, "broken_bonds_angstrom": {"N34–Si108": 2.98, "N34–Si146": 4.35, "N69–Si120": 2.81}, "largest_move_of_a_host_atom_angstrom": {"within 5 Å": 2.78, "beyond": 0.33}, "hirshfeld_spins": {"N34": 0.48, "N69": 0.27}, "hyperfine_couplings_MHz": [{"atom": "N34", "isotope": "N-14", "isotropic": 35.8, "principal_values": [5.9, 7.3, 94.1]}, {"atom": "N69", "isotope": "N-14", "isotropic": 11.2, "principal_values": [-5.3, -4.5, 43.5]}, {"atom": "Si176", "isotope": "Si-29", "isotropic": 17.0, "principal_values": [14.9, 17.7, 18.3]}, {"atom": "N67", "isotope": "N-14", "isotropic": 8.8, "principal_values": [6.4, 6.6, 13.4]}], "localised_orbitals": [{"eV": 0.15, "spin": "up", "filling": 1.0, "share_on_the_near_atoms": 0.84, "largest_shares": {"N34": 0.38, "N69": 0.33, "N67": 0.06}}, {"eV": 3.1, "spin": "down", "filling": 0.0, "share_on_the_near_atoms": 0.81, "largest_shares": {"N34": 0.45, "N69": 0.26}}], "included_correction_for_periodic_images_eV": 0.0, "near_atoms_angstrom": {"N265": [0.0, 0.0, 0.0], "Si114": [-0.32, -1.56, 0.64], "Si146": [1.44, 0.72, 0.65], "Si108": [-0.32, 0.64, -1.61], "O211": [1.34, 0.53, 2.27], "N32": [1.14, 1.5, -1.92], "O255": [-1.64, 1.56, -1.47], "N69": [-0.02, -2.63, -0.66], "N45": [2.7, -0.05, -0.34], "O227": [0.82, -2.04, 1.72], "O212": [-1.82, -1.79, 1.16], "N34": [-1.07, -2.23, -1.35], "O254": [1.49, 2.36, 0.47], "N67": [-0.49, -0.32, -3.11], "Si125": [2.51, 0.42, -1.99], "O220": [-3.31, -0.11, -0.36], "Si148": [1.55, 2.93, -1.06], "Si120": [-1.43, -1.74, -2.91], "Si176": [1.35, -3.67, -0.86], "N72": [-3.12, -1.44, -2.77], "N68": [-1.19, -2.96, -4.07]}}, "change of HSE06's formation energy in a cell of twice the area, eV": -0.01, "higher_forms_without_the_electronic_search": {"r²SCAN": [{"eV_higher": 0.27, "net_spin_moment_mu_B": 1, "new_bonds_angstrom": {"N34–N69": 1.34, "N34–Si120": 1.72, "Si108–N265": 1.84, "Si114–N265": 1.68, "Si146–N265": 1.7}, "broken_bonds_angstrom": {"N34–Si114": 2.37, "N34–Si146": 3.87, "N69–Si120": 2.9}}, {"eV_higher": 0.45, "net_spin_moment_mu_B": 1, "new_bonds_angstrom": {"N34–N72": 1.36, "N34–Si120": 1.74, "Si108–N265": 1.76, "Si114–N265": 1.7, "Si146–N265": 1.74}, "broken_bonds_angstrom": {"N34–Si108": 2.69, "N34–Si114": 3.04, "N34–Si146": 4.86, "N72–Si120": 2.62}}, {"eV_higher": 0.5, "net_spin_moment_mu_B": 1, "new_bonds_angstrom": {"N34–N67": 1.35, "N34–Si120": 1.84, "Si108–N265": 1.72, "Si114–N265": 1.72, "Si146–N265": 1.74}, "broken_bonds_angstrom": {"N34–Si114": 3.07, "N34–Si146": 4.05, "N67–Si108": 2.83}}, {"eV_higher": 0.84, "net_spin_moment_mu_B": 1, "new_bonds_angstrom": {"Si100–N265": 1.79, "O194–N265": 1.4}, "broken_bonds_angstrom": {"Si100–O194": 2.35}}, {"eV_higher": 1.05, "net_spin_moment_mu_B": 1, "new_bonds_angstrom": {"N34–N265": 1.37, "Si114–N265": 1.79, "Si146–N265": 1.74}, "broken_bonds_angstrom": {"N34–Si146": 2.74}}, {"eV_higher": 1.19, "net_spin_moment_mu_B": 1, "new_bonds_angstrom": {"N34–N265": 1.36, "Si108–N265": 1.74, "Si114–N265": 1.7}, "broken_bonds_angstrom": {"N34–Si108": 2.68, "N34–Si114": 2.35}}, {"eV_higher": 1.39, "net_spin_moment_mu_B": 1, "new_bonds_angstrom": {"N34–N265": 1.36, "Si146–N265": 1.73}, "broken_bonds_angstrom": {"N34–Si146": 2.59}}, {"eV_higher": 1.45, "net_spin_moment_mu_B": 1, "new_bonds_angstrom": {"N23–Si108": 1.79, "N34–N265": 1.09, "Si114–Si146": 2.35}, "broken_bonds_angstrom": {"N23–Si188": 3.26, "N34–Si108": 4.29, "N34–Si114": 4.19, "N34–Si146": 3.18}}, {"eV_higher": 2.39, "net_spin_moment_mu_B": 1, "new_bonds_angstrom": {"N34–N265": 1.48, "Si102–N265": 1.98}}, {"eV_higher": 3.21, "net_spin_moment_mu_B": 1, "new_bonds_angstrom": {"N34–N265": 1.29}, "broken_bonds_angstrom": {"N34–Si108": 3.31}}]}}, {"charge": "−1", "formation_energy_eV": {"HSE06": 4.32, "HISS": 4.81, "r²SCAN": 3.6}, "in_HSE06": {"net_spin_moment_mu_B": 0, "atoms": [{"atom": "N265", "bonds_angstrom": {"Si146": 1.708, "Si114": 1.709, "Si108": 1.738}, "bond_angles_degrees": [106.6, 107.0, 117.1], "iao_charge": -1.17}, {"atom": "N34", "bonds_angstrom": {"N69": 1.446, "Si120": 1.729, "Si108": 1.759}, "bond_angles_degrees": [113.4, 116.8, 128.9], "iao_charge": -0.74, "iao_charge_in_the_clean_stack": -1.17}, {"atom": "Si114", "bonds_angstrom": {"O212": 1.608, "O227": 1.628, "N265": 1.709, "N69": 1.711}, "bond_angles_degrees": [102.9, 105.9, 110.5, 111.3, 112.8, 112.8], "iao_charge": 1.68, "iao_charge_in_the_clean_stack": 1.66}, {"atom": "Si146", "bonds_angstrom": {"O211": 1.637, "O254": 1.65, "N265": 1.708, "N45": 1.799}, "bond_angles_degrees": [103.8, 105.4, 106.4, 108.9, 110.7, 121.0], "iao_charge": 1.67, "iao_charge_in_the_clean_stack": 1.69}, {"atom": "N67", "bonds_angstrom": {"Si120": 1.717, "Si106": 1.735, "Si173": 2.203}, "bond_angles_degrees": [106.5, 118.8, 127.2], "iao_charge": -1.11, "iao_charge_in_the_clean_stack": -1.12}, {"atom": "Si108", "bonds_angstrom": {"O255": 1.614, "N265": 1.738, "N32": 1.746, "N34": 1.759}, "bond_angles_degrees": [96.6, 106.3, 109.3, 109.7, 115.2, 118.2], "iao_charge": 1.55, "iao_charge_in_the_clean_stack": 1.57}, {"atom": "N69", "bonds_angstrom": {"N34": 1.446, "Si176": 1.709, "Si114": 1.711}, "bond_angles_degrees": [101.9, 121.8, 132.8], "iao_charge": -0.8, "iao_charge_in_the_clean_stack": -1.14}, {"atom": "Si120", "bonds_angstrom": {"N67": 1.717, "N72": 1.728, "N34": 1.729, "N68": 1.749}, "bond_angles_degrees": [98.3, 107.0, 110.3, 111.2, 114.6, 115.4], "iao_charge": 1.45, "iao_charge_in_the_clean_stack": 1.47}], "new_bonds_angstrom": {"N34–N69": 1.45, "N34–Si120": 1.73, "N67–Si173": 2.2, "Si108–N265": 1.74, "Si114–N265": 1.71, "Si146–N265": 1.71}, "broken_bonds_angstrom": {"N34–Si114": 2.46, "N34–Si146": 3.74, "N67–Si108": 2.9, "N69–Si120": 2.87}, "largest_move_of_a_host_atom_angstrom": {"within 5 Å": 2.05, "beyond": 0.36}, "included_correction_for_periodic_images_eV": 0.02, "near_atoms_angstrom": {"N265": [-0.11, 0.23, 0.47], "Si108": [-0.44, 0.54, -1.21], "Si114": [-0.42, -1.44, 0.72], "Si146": [1.47, 0.78, 0.78], "N34": [-0.55, -1.14, -1.71], "N69": [-0.03, -2.13, -0.79], "N32": [0.9, 1.49, -1.8], "N45": [2.55, -0.08, -0.37], "O255": [-1.81, 1.39, -1.34], "O212": [-1.98, -1.75, 0.97], "O227": [0.54, -2.02, 1.91], "O254": [1.53, 2.41, 0.53], "O211": [1.64, 0.59, 2.4], "Si125": [2.25, 0.42, -2.03], "Si148": [1.45, 2.94, -1.02], "Si176": [1.14, -3.36, -0.94], "O220": [-3.7, -0.14, -0.32], "Si120": [-1.5, -1.38, -3.14], "N67": [-0.99, 0.01, -4.01], "Si106": [0.69, -0.21, -4.36], "N72": [-3.18, -1.4, -2.73], "N68": [-1.17, -2.84, -4.03], "Si173": [-2.2, 1.25, -5.37]}}, "change of HSE06's formation energy in a cell of twice the area, eV": 0.03, "higher_forms_without_the_electronic_search": {"r²SCAN": [{"eV_higher": 0.74, "net_spin_moment_mu_B": 0, "new_bonds_angstrom": {"N34–N67": 1.46, "N34–Si128": 1.98, "Si108–N265": 1.78, "Si114–N265": 1.7, "Si146–N265": 1.74}, "broken_bonds_angstrom": {"N34–Si114": 3.86, "N34–Si146": 4.48, "N67–Si108": 2.58}}, {"eV_higher": 0.82, "net_spin_moment_mu_B": 0, "new_bonds_angstrom": {"N34–N67": 1.49, "N34–Si120": 1.76, "Si108–N265": 1.74, "Si114–N265": 1.71, "Si146–N265": 1.72}, "broken_bonds_angstrom": {"N34–Si114": 3.11, "N34–Si146": 4.1, "N67–Si108": 2.88}}, {"eV_higher": 0.96, "net_spin_moment_mu_B": 0, "new_bonds_angstrom": {"N34–N67": 1.54, "N34–Si173": 1.98, "Si108–N265": 1.9, "Si114–N265": 1.69, "Si146–N265": 1.73}, "broken_bonds_angstrom": {"N34–Si114": 4.42, "N34–Si146": 4.76}}, {"eV_higher": 1.03, "net_spin_moment_mu_B": 0, "new_bonds_angstrom": {"N34–N69": 1.46, "N34–Si120": 1.68, "N34–Si135": 2.22, "Si108–N265": 1.76, "Si114–N265": 1.72, "Si146–N265": 1.72}, "broken_bonds_angstrom": {"N34–Si108": 3.07, "N34–Si114": 2.3, "N34–Si146": 4.52, "N69–Si120": 2.69}}, {"eV_higher": 1.08, "net_spin_moment_mu_B": 0, "new_bonds_angstrom": {"Si100–N265": 1.73, "Si102–N265": 1.83, "Si188–O262": 1.92, "O194–N265": 1.48}, "broken_bonds_angstrom": {"Si100–O194": 2.3}}, {"eV_higher": 1.2, "net_spin_moment_mu_B": 0, "new_bonds_angstrom": {"N34–N69": 1.43, "Si108–N265": 1.98, "Si114–N265": 1.69, "Si146–N265": 1.69}, "broken_bonds_angstrom": {"N34–Si146": 3.17, "N69–Si114": 2.78}}, {"eV_higher": 1.9, "net_spin_moment_mu_B": 0, "new_bonds_angstrom": {"Si100–N265": 1.71, "Si102–N265": 1.89, "O194–N265": 1.49}, "broken_bonds_angstrom": {"Si100–O194": 2.56}}, {"eV_higher": 1.95, "net_spin_moment_mu_B": 0, "new_bonds_angstrom": {"Si100–N265": 1.7, "Si102–N265": 1.93, "O217–N265": 1.49}, "broken_bonds_angstrom": {"Si100–O217": 2.53}}, {"eV_higher": 2.04, "net_spin_moment_mu_B": 0, "new_bonds_angstrom": {"N34–N265": 1.53, "Si114–N265": 1.82, "Si146–N265": 1.7}, "broken_bonds_angstrom": {"N34–Si146": 2.62}}, {"eV_higher": 2.26, "net_spin_moment_mu_B": 0, "new_bonds_angstrom": {"Si100–N265": 1.69, "O194–N265": 1.56}, "broken_bonds_angstrom": {"Si100–O194": 2.25}}, {"eV_higher": 2.32, "net_spin_moment_mu_B": 0, "new_bonds_angstrom": {"N34–N265": 1.49, "Si108–N265": 1.95, "Si146–N265": 1.69}, "broken_bonds_angstrom": {"N34–Si146": 2.54}}, {"eV_higher": 2.65, "net_spin_moment_mu_B": 2, "new_bonds_angstrom": {"Si100–N265": 1.77, "Si102–N265": 1.68, "Si122–N265": 1.78, "Si164–O194": 1.73, "Si188–O262": 1.67}, "broken_bonds_angstrom": {"Si100–O194": 3.53, "Si102–O262": 3.12}}]}}, {"charge": "−2", "formation_energy_eV": {"HSE06": 8.0, "HISS": 9.13, "r²SCAN": 6.31}, "in_HSE06": {"net_spin_moment_mu_B": 1, "atoms": [{"atom": "N265", "bonds_angstrom": {"Si102": 1.661, "Si100": 1.746, "Si122": 1.757}, "bond_angles_degrees": [112.2, 121.9, 125.9], "iao_charge": -1.17}, {"atom": "N73", "bonds_angstrom": {"Si113": 1.715, "Si188": 1.936, "Si122": 1.961}, "bond_angles_degrees": [90.4, 131.2, 137.0], "iao_charge": -0.75, "iao_charge_in_the_clean_stack": -1.1}, {"atom": "Si100", "bonds_angstrom": {"O193": 1.575, "O200": 1.629, "O217": 1.634, "N265": 1.746}, "bond_angles_degrees": [100.3, 103.6, 107.7, 111.8, 112.2, 121.2], "iao_charge": 1.74, "iao_charge_in_the_clean_stack": 1.83}, {"atom": "O194", "bonds_angstrom": {"Si181": 1.606, "Si164": 1.718}, "bond_angles_degrees": [144.4], "iao_charge": -0.92, "iao_charge_in_the_clean_stack": -0.91}, {"atom": "Si102", "bonds_angstrom": {"O220": 1.621, "O255": 1.633, "N265": 1.661, "N61": 1.724}, "bond_angles_degrees": [99.8, 105.2, 109.3, 109.4, 116.4, 117.3], "iao_charge": 1.66, "iao_charge_in_the_clean_stack": 1.75}, {"atom": "O262", "bonds_angstrom": {"Si188": 1.666, "Si122": 1.726}, "bond_angles_degrees": [109.2], "iao_charge": -0.89, "iao_charge_in_the_clean_stack": -0.92}], "new_bonds_angstrom": {"Si100–N265": 1.75, "Si102–N265": 1.66, "Si122–N265": 1.76, "Si164–O194": 1.72, "Si188–O262": 1.67}, "broken_bonds_angstrom": {"Si100–O194": 3.52, "Si102–O262": 3.08}, "largest_move_of_a_host_atom_angstrom": {"within 5 Å": 2.49, "beyond": 1.28}, "hirshfeld_spins": {"N73": 0.68}, "hyperfine_couplings_MHz": [{"atom": "N73", "isotope": "N-14", "isotropic": 24.4, "principal_values": [-13.2, -12.4, 98.9]}, {"atom": "Si113", "isotope": "Si-29", "isotropic": 37.9, "principal_values": [35.7, 38.6, 39.5]}, {"atom": "O262", "isotope": "O-17", "isotropic": -5.0, "principal_values": [-38.2, 11.4, 11.9]}, {"atom": "Si122", "isotope": "Si-29", "isotropic": 22.8, "principal_values": [22.0, 22.4, 23.9]}], "localised_orbitals": [{"eV": 0.28, "spin": "up", "filling": 1.0, "share_on_the_near_atoms": 0.63, "largest_shares": {"N265": 0.27, "N61": 0.1, "O193": 0.09, "O235": 0.05}}, {"eV": 0.35, "spin": "down", "filling": 1.0, "share_on_the_near_atoms": 0.76, "largest_shares": {"N265": 0.3, "N61": 0.16, "O193": 0.08}}, {"eV": 2.78, "spin": "down", "filling": 0.0, "share_on_the_near_atoms": 0.84, "largest_shares": {"N73": 0.65}}], "included_correction_for_periodic_images_eV": 0.64, "near_atoms_angstrom": {"N34": [-0.05, -0.1, -0.1], "Si146": [1.34, 0.59, 0.66], "Si114": [-0.41, -1.72, 0.24], "Si108": [-0.3, 0.62, -1.66], "O255": [-1.61, 1.48, -1.4], "O211": [1.26, 0.39, 2.26], "O254": [1.35, 2.23, 0.5], "N45": [2.66, -0.12, -0.32], "O227": [0.67, -2.24, 1.34], "N32": [1.14, 1.49, -1.94], "N69": [-0.23, -2.54, -1.28], "O212": [-1.89, -2.01, 0.8], "N67": [-0.44, -0.4, -3.1], "Si125": [2.48, 0.37, -1.95], "Si148": [1.46, 2.88, -0.98], "O220": [-3.48, -0.26, -0.29], "Si102": [-3.17, 1.16, -1.0], "O217": [-3.24, 0.68, 2.31], "N265": [-3.71, 2.31, 0.07], "Si100": [-3.68, 2.17, 1.81], "N61": [-3.88, 1.19, -2.57], "O193": [-2.79, 3.13, 2.69], "Si164": [-1.3, 3.71, 3.27], "O194": [-1.29, 4.76, 1.91], "Si113": [4.06, 2.87, -2.33], "O262": [-3.53, 3.95, -2.24], "Si122": [-4.34, 3.73, -0.74], "Si188": [-4.07, 2.81, -3.33], "Si181": [-2.21, 5.51, 0.83], "O200": [-5.24, 2.49, 2.16], "N73": [-5.55, 2.99, -2.09]}}, "change of HSE06's formation energy in a cell of twice the area, eV": 0.13, "higher_forms_without_the_electronic_search": {"r²SCAN": [{"eV_higher": 0.46, "net_spin_moment_mu_B": 1, "new_bonds_angstrom": {"Si100–N265": 1.67, "Si102–N265": 1.71, "Si122–O194": 1.87, "Si188–O262": 1.8}, "broken_bonds_angstrom": {"Si100–O194": 2.49}}, {"eV_higher": 0.57, "net_spin_moment_mu_B": 1, "new_bonds_angstrom": {"Si100–N265": 1.69, "Si102–N265": 1.7, "Si188–O262": 1.9}}, {"eV_higher": 0.89, "net_spin_moment_mu_B": 1, "new_bonds_angstrom": {"Si100–N265": 1.72, "Si102–N265": 1.71}, "broken_bonds_angstrom": {"N61–Si102": 2.79}}]}}, {"charge": "−3", "formation_energy_eV": {"HSE06": 9.82, "HISS": 11.47, "r²SCAN": 7.54}, "in_HSE06": {"net_spin_moment_mu_B": 0, "atoms": [{"atom": "N265", "bonds_angstrom": {"Si102": 1.668, "Si100": 1.728, "Si122": 1.8}, "bond_angles_degrees": [110.1, 124.1, 125.8], "iao_charge": -1.17}, {"atom": "N23", "bonds_angstrom": {"Si127": 1.673, "Si173": 1.679}, "bond_angles_degrees": [121.7], "iao_charge": -1.14, "iao_charge_in_the_clean_stack": -1.07}, {"atom": "Si188", "bonds_angstrom": {"O262": 1.641, "N73": 1.758, "N61": 1.796, "N62": 1.804}, "bond_angles_degrees": [85.0, 99.5, 102.4, 104.6, 121.6, 131.7], "iao_charge": 1.53, "iao_charge_in_the_clean_stack": 1.48}, {"atom": "Si100", "bonds_angstrom": {"O193": 1.582, "O200": 1.631, "O217": 1.641, "N265": 1.728}, "bond_angles_degrees": [102.3, 102.4, 105.9, 111.1, 113.3, 121.6], "iao_charge": 1.73, "iao_charge_in_the_clean_stack": 1.83}, {"atom": "O194", "bonds_angstrom": {"Si181": 1.614, "Si164": 1.717}, "bond_angles_degrees": [145.3], "iao_charge": -0.92, "iao_charge_in_the_clean_stack": -0.91}, {"atom": "Si102", "bonds_angstrom": {"O255": 1.632, "O220": 1.637, "N265": 1.668, "N61": 1.726}, "bond_angles_degrees": [101.5, 104.4, 107.5, 111.5, 114.5, 117.9], "iao_charge": 1.66, "iao_charge_in_the_clean_stack": 1.75}, {"atom": "O262", "bonds_angstrom": {"Si188": 1.641, "Si122": 1.765}, "bond_angles_degrees": [97.8], "iao_charge": -0.94, "iao_charge_in_the_clean_stack": -0.92}], "new_bonds_angstrom": {"Si100–N265": 1.73, "Si102–N265": 1.67, "Si122–N265": 1.8, "Si164–O194": 1.72, "Si188–O262": 1.64}, "broken_bonds_angstrom": {"N23–Si188": 2.52, "Si100–O194": 3.49, "Si102–O262": 2.83}, "largest_move_of_a_host_atom_angstrom": {"within 5 Å": 2.36, "beyond": 1.3}, "localised_orbitals": [{"eV": 0.92, "spin": "both", "filling": 1.0, "share_on_the_near_atoms": 0.59, "largest_shares": {"N265": 0.22, "N61": 0.19, "N23": 0.18, "O193": 0.04}}], "included_correction_for_periodic_images_eV": 1.35, "near_atoms_angstrom": {"N34": [-0.06, -0.1, -0.1], "Si146": [1.33, 0.59, 0.65], "Si114": [-0.44, -1.71, 0.23], "Si108": [-0.33, 0.63, -1.67], "O255": [-1.66, 1.45, -1.39], "O211": [1.25, 0.39, 2.26], "O254": [1.34, 2.24, 0.51], "N45": [2.65, -0.12, -0.32], "O227": [0.63, -2.23, 1.35], "N32": [1.11, 1.5, -1.93], "N69": [-0.25, -2.54, -1.28], "O212": [-1.92, -1.98, 0.79], "N67": [-0.43, -0.39, -3.1], "Si125": [2.47, 0.4, -1.95], "Si148": [1.43, 2.9, -0.98], "O220": [-3.54, -0.24, -0.3], "Si102": [-3.23, 1.2, -1.01], "O217": [-3.26, 0.67, 2.31], "N265": [-3.77, 2.33, 0.1], "Si100": [-3.72, 2.16, 1.82], "N61": [-3.97, 1.18, -2.57], "O193": [-2.83, 3.11, 2.72], "Si164": [-1.35, 3.7, 3.25], "O194": [-1.36, 4.73, 1.87], "O262": [-3.4, 3.77, -2.18], "N23": [-2.14, 2.66, -4.38], "Si122": [-4.45, 3.76, -0.76], "Si181": [-2.28, 5.5, 0.8], "Si188": [-4.34, 2.84, -3.15], "Si173": [-2.17, 1.43, -5.52], "Si127": [-1.2, 4.03, -4.59], "O200": [-5.27, 2.47, 2.24], "N73": [-5.64, 3.26, -2.05], "N62": [-5.02, 3.13, -4.8]}}, "change of HSE06's formation energy in a cell of twice the area, eV": 0.29, "higher_forms_without_the_electronic_search": {"r²SCAN": [{"eV_higher": 1.68, "net_spin_moment_mu_B": 0, "new_bonds_angstrom": {"H83–O220": 1.0, "Si100–N265": 1.62, "Si102–N265": 1.6, "Si122–O194": 1.78, "Si188–O262": 1.8}, "broken_bonds_angstrom": {"N82–H83": 1.72, "Si100–O194": 2.6, "Si102–O220": 3.25}}, {"eV_higher": 1.83, "net_spin_moment_mu_B": 0, "new_bonds_angstrom": {"Si100–N265": 1.61, "Si102–N265": 1.61, "Si122–O194": 1.77, "Si188–O262": 1.64}, "broken_bonds_angstrom": {"N23–Si188": 2.73, "Si100–O194": 2.66, "Si102–O262": 2.93}}, {"eV_higher": 2.98, "net_spin_moment_mu_B": 0, "new_bonds_angstrom": {"Si100–N265": 1.67, "Si102–N265": 1.61}, "broken_bonds_angstrom": {"N61–Si102": 3.02}}]}}], "to_add_to_HSE06's_formation_energies_eV": {"with N from amorphous Si₃N₄ that is in equilibrium with the element Si": 1.57}, "charges_tried_and_not_held": {"r²SCAN": {"+3": "a hole lay in the stack's own filled states, wholly or in part"}}, "agreement_of_the_functionals": {"formation_energies_of_one_sign": "7 of 7"}, "run_times": ["r²SCAN relaxation in our DFT code (264 atoms): 37 s on 16 vCPUs (AMD EPYC).", "search of the defect's forms with the learned potential PET-MAD, 2 runs (265 atoms): 599 to 769 s each on 16 vCPUs (AMD EPYC, Intel Xeon).", "r²SCAN single point with a search for lower states in our DFT code (264 atoms): 89 s on 16 vCPUs (AMD EPYC).", "r²SCAN rough single points on the proposed forms in our DFT code, 8 runs (265 atoms): 103 to 150 s each on 16 vCPUs (AMD EPYC 9755, Intel Xeon 6975P-C).", "r²SCAN relaxation in our DFT code, 69 runs (264 to 265 atoms): 11 to 45 s each on one H100.", "relaxations with a learned potential, and not DFT, 12 runs (265 atoms): 9 to 22 s each on one shared H100.", "r²SCAN single point with a search for lower states in our DFT code, 11 runs (265 atoms): 11 to 30 s each on one H100.", "HSE06 relaxation in our DFT code (264 atoms): 22 s on one H200.", "HSE06 single point with a search for lower states in our DFT code (264 atoms): 29 s on one H200.", "HSE06 relaxation in our DFT code, 15 runs (265 to 529 atoms): 15 to 70 s each on one H100.", "HSE06 single point with a search for lower states in our DFT code, 16 runs (265 atoms): 28 to 134 s each on one H100.", "HISS single point with a search for lower states in our DFT code, 7 runs (265 atoms): 44 to 87 s each on one H100.", "HISS single point with a search for lower states in our DFT code (264 atoms): 62 s on one H200.", "TASK single point with a search for lower states in our DFT code, 7 runs (265 atoms): 11 to 29 s each on one H100.", "TASK single point with a search for lower states in our DFT code (264 atoms): 92 s on 16 vCPUs (AMD EPYC).", "HSE06 relaxation in our DFT code (528 atoms): 490 s on 60 vCPUs (Intel Xeon)."]}